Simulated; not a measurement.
{"formula": "Ag2Zr(SeO3)2F2", "space_group": "Cmce", "property": "point defect", "of": {"defect": "S on F's site", "site": ["F", "8f", 0, 0.0933, 0.1215]}, "method": {"name": "HSE06 supercell at one k-point, with the atoms held where r²SCAN left them after a search in PBEsol, and corrected for its size", "program": "VASP 6.6.1, with our DFT code for the band gap and the permittivities, and pydefect 0.10.1 for the correction"}, "notes": ["Only the nearest neighbours are listed, so longer bonds may be left out.", "The remaining notes are on the crystal's structure and ground state.", "r²SCAN puts Cu's and Ag's filled d levels too high, so such a compound's gap is typically 0.8 to 1.5 eV too narrow, and can close."], "caution": "Some of these results are doubtful; see the notes after them.", "values": {"host_band_gap_eV": 3.75, "stable_charges": [1, -1], "transition_levels": [{"charges": "+1/-1", "above_valence_band_eV": 1.66, "below_conduction_band_eV": 2.1}]}, "structure": {"cell": {"a": 7.404, "b": 31.432, "c": 6.29}, "sites": [["Ag", "8d", 0.2204, 0, 0], ["Ag", "8e", 0.25, 0.2328, 0.25], ["Zr", "8e", 0.25, 0.1193, 0.25], ["Se", "8f", 0, 0.0756, 0.6623], ["Se", "8f", 0, 0.182, 0.8721], ["O", "8f", 0, 0.0243, 0.7364], ["O", "8f", 0, 0.2353, 0.9161], ["O", "16g", 0.183, 0.0741, 0.491], ["O", "16g", 0.1823, 0.1685, 0.0259], ["F", "8f", 0, 0.0933, 0.1215], ["F", "8f", 0, 0.1453, 0.3869]], "relaxed_in": "r²SCAN", "starting_structure": "a measured one from the Crystallography Open Database"}, "ground_state": {"method": "r²SCAN", "program": "our DFT code", "energy_above_hull_meV_per_atom": 0, "magnetic_order": "none"}, "notes_on_the_results": {"notes": ["Charges from +1 to −1 were calculated, in a supercell of 104 atoms whose images lie 9.7 Å apart. There, at one mean-value k-point, away from Γ, VASP relaxed ten defect structures with PBEsol, and then, with r²SCAN, the best at each charge that the defect held. A relaxation stops, often at its first step in the second functional, once it is predicted to gain under 4 meV more in the first or 8 meV in the second, and that gain is counted. One that runs out of steps may have up to 50 meV left. The size correction (after Kumagai and Oba) uses a static permittivity of 8.8 to 10.7 by axis. Of two sites it is on the one that is lowest at a charge of −1, by 0.10 eV in PBEsol. Its other charges were started only there, and on another site its levels may differ.", "VASP then ran HSE06 on three of the defect's structures and on the perfect cell, with the atoms held. Those are the states that were stable in r²SCAN or might become so, and the hybrid hasn't tested any other charge. The valence-band top is the perfect cell's highest level, moved by r²SCAN's step from its k-point to the true top, and the gap of 3.8 eV is HSE06's by our DFT code.", "As the Fermi level rises through the gap, the defect's charge goes from +1 to −1. (+1/−1) lies 1.66 eV above the valence-band top and 2.10 eV below the conduction-band bottom. It takes more than one electron at once (negative U), and there the charge 0 lies 0.17 eV higher.", "Counting from the valence-band top, the study from r²SCAN's energies, in the same gap, has (+1/−1) at 1.61 eV.", "At a charge of −1, it has 2 Zr at 2.62 Å, 4 Ag at 2.63 to 2.96 Å, 5 O at 2.75 to 3.02 Å and 1 F at 2.90 Å, where F had 2 Zr at 2.18 Å, 1 F at 2.34 Å and 4 O at 2.52 to 2.76 Å, and lies 1.1 Å off the site. At a charge of +1, it has 2 O at 1.69 to 2.58 Å, where F had 2 Zr at 2.18 Å, 1 F at 2.34 Å and 2 O at 2.52 Å (of which 2 Zr are now 2.68 to 2.77 Å away, 1 O is now 2.84 Å away and 1 F is now 2.79 Å away), and lies 1.1 Å off the site, and one O atom has moved 0.8 Å towards the defect's site.", "HSE06 often makes so wide a gap too narrow, by a few tenths of an eV or, in the widest, by over 2 eV, so levels may lie further from one edge or both than is given, and one just inside the true gap may be missed."], "on_the_method": {"known_error": "Only two deep acceptors' levels were checked, which were 0.06 and 0.13 eV deeper than measured."}}, "run_times": {"this_property": ["Our DFT code, r²SCAN single point (52 atoms, 12 k-points): 22 s on 4 vCPUs (AMD EPYC).", "Our DFT code, HSE06 single point (52 atoms, 12 k-points): 2.9 min on 32 vCPUs (AMD EPYC).", "Our DFT code, r²SCAN single point with band energies (52 atoms, 32 k-points, bands at 4 k-points): 14 s on 16 vCPUs (AMD EPYC).", "Our DFT code, r²SCAN DFPT Γ-point phonons, permittivity and Born charges with their ground state (52 atoms, 32 k-points, further k-points of its own for the field's response): 7.3 min on 16 vCPUs (AMD EPYC).", "pydefect, finite-size charge corrections, 11 runs: 2 to 3 s each on 4 vCPUs, summing to 28 s.", "Its runs, timed or not, include those on the perfect crystal, and the semilocal search for the defect's structures."]}}